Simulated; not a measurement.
{"title": "H* + H* → H₂(g), at two bonded surface atoms (Ga–H and N–H) on GaN(10-10), with one Si atom in the nearest like top site that isn't bonded to the site", "sort": "recombinative desorption", "process": "epitaxy on GaN from the vapour, or its doping, pretreatment or contamination", "equation": "H* + H* → H₂(g)", "surface": "GaN(10-10), with one Si atom in the nearest like top site that isn't bonded to the site: the unreconstructed m-plane. It is clean but for the reacting site. The site is two bonded surface atoms (Ga and N), which each bear H. In the equation, * marks a group on the surface.", "series": [{"series": "recombinative desorption, as a guest atom changes (reaction: H* + H* → H₂(g); crystal: GaN; face: (10-10); cover of the other sites: none; at two bonded surface atoms (Ga–H and N–H))", "what_changes": "a guest atom", "here": "with one Si atom in the nearest like top site that isn't bonded to the site"}, {"series": "recombinative desorption, as the reaction changes (crystal: GaN; face: (10-10); cover of the other sites: none; site: two bonded surface atoms; a guest atom: with one Si atom in the nearest like top site that isn't bonded to the site)", "what_changes": "the reaction", "here": "H* + H* → H₂(g), at two bonded surface atoms (Ga–H and N–H)"}], "method": {"slab": "The slab has 6 atomic layers, and was built at the bulk's r²SCAN+rVV10 lattice constants. Its lowest two layers are held, as is the underside's ending of H. The top's reconstruction and cover were chosen, and weren't tested against others. For this record DFT relaxed all but the 48 held atoms of the slab's 114 (Ga₄₇SiN₄₈H₁₈), in a periodic cell of 12.71 by 10.35 Å at 90° (1.32 nm²) that is 22.5 Å high.", "dft": "Plane-wave PAW DFT in our DFT code, with a cutoff of 510 eV (around which the plane waves fade out), a 2×2 mesh of k-points shifted from Γ by 0.5 and 0.5 of a step, Gaussian smearing of 0.02 eV and a dipole correction. Each gas is one molecule in a box, at the same cutoff. Structures were converged on r²SCAN+rVV10's own forces, to 0.03 eV/Å unless a doubt says otherwise, by our optimiser, in which a learned potential only chooses the next point. Each energy is then a single point with a search for lower electronic states, magnetic ones included. The values in HSE06-D3(BJ), rev-vdW-DF2, RPBE and ωB97M-V are such single points on r²SCAN+rVV10's structures, and not those methods' own minima or saddles. RPBE has no dispersion term, so can put a state that dispersion binds, as it does a large adsorbed molecule, far too high.", "search": "Paths were searched with the potential PET-MAD (PET-MAD-S 1.6, learned from r²SCAN without spin), with D3(BJ) added. From 1 choice of reacting atoms it relaxed 95 poses with the bonds half made, tried to climb from 1 of them to saddles, and drove the bonds from 10 other starts, and found 10 paths, repeats included. One of the lowest paths was then tried in DFT. Each saddle has a negative curvature in DFT, and was followed down on both sides. A lower path, or another reaction altogether, may exist.", "zero_point_terms": "They are harmonic, from the vibrations of 8 atoms at and around the reacting bonds, with all the others held. Each is for r²SCAN+rVV10's own states, and needn't suit a method whose value is between others.", "warnings": "The optimiser's points go through the program's interface for dynamics, which can warn of a trajectory's energy whenever the search jumps to an unrelated structure. A real change of electronic state at a given structure shows against its single point, and is then listed as a doubt."}, "known_errors": ["This sort of step missed our check against measurements. Against 6 measured barriers to the desorption of H₂ from Si, Ge and diamond, and of HCl and HBr from Ge, with zero-point terms added and the lowest of our mechanisms for each, r²SCAN+rVV10 was off by 0.33 eV on average (15% of their mean size), and too high in 4. On the same structures the error was 0.34 eV (15%) in HSE06-D3(BJ), 0.43 eV (19%) in rev-vdW-DF2, 0.49 eV (21%) in RPBE. Of 8 differences over 0.3 eV between those cases, r²SCAN+rVV10 had the right sign in 8, and was off by 0.63 eV (39%) on average. Most of the references rest on desorption peaks with an assumed prefactor, and are uncertain by about 15%. The largest misses, on diamond, are each for one mechanism. ", "In 94 random steps of this kind, a second search with two to four times the tries found a path more than 0.1 eV lower, or one with no barrier, in 6, where barriers averaged 1.0 eV. Six slower ones hadn't ended, and neither search can find a mechanism that wasn't among its routes.", "On our structures, mostly of non-metals, VASP's single points repeated 133 of r²SCAN+rVV10's barriers to 0.008 eV on average (1% of their mean size), and 159 reaction energies to 0.012 eV (1%). A finer k-mesh moved such values by under 0.01 eV on average (under 1%), and by 0.17 eV at most.", "Energies are electronic ones, extrapolated to no smearing, with no zero-point, thermal or entropy terms and no spin–orbit coupling. They hold for this slab and coverage, and the slab's size wasn't varied for this case."], "reacting_bonds": {"site_and_mechanism": "the two groups join and leave", "bonds_to_form": ["H113–H114"], "bonds_to_break": ["Ga2–H113", "N6–H114"]}, "outcome": "One saddle was found on the path.", "values": [{"quantity": "barrier", "definition": "The energy of the saddle less that of the surface before the step.", "eV": {"r²SCAN+rVV10": 2.47, "HSE06-D3(BJ)": 2.53, "rev-vdW-DF2": 2.39, "RPBE": 2.4, "ωB97M-V": 2.68}, "agreement": "The slab's 4 methods with dispersion span 0.29 eV, or 12% of r²SCAN+rVV10's value.", "zero_point_term_to_add_eV": {"r²SCAN+rVV10": -0.15}}, {"quantity": "reverse barrier", "definition": "The energy of the saddle less that of the path's end.", "eV": {"r²SCAN+rVV10": 0.71, "HSE06-D3(BJ)": 0.7, "rev-vdW-DF2": 0.76, "RPBE": 0.79, "ωB97M-V": 0.85}, "agreement": "The slab's 4 methods with dispersion span 0.15 eV, or 21% of r²SCAN+rVV10's value.", "zero_point_term_to_add_eV": {"r²SCAN+rVV10": -0.01}}, {"quantity": "reaction energy", "definition": "The energy of the products apart less that of the surface before the step. It's negative where the step releases energy. The surface after is the lowest of 2 relaxed forms.", "eV": {"r²SCAN+rVV10": 1.94, "HSE06-D3(BJ)": 2.02, "rev-vdW-DF2": 1.75, "RPBE": 1.57, "ωB97M-V": 2.02}, "agreement": "The slab's 4 methods with dispersion agree on the sign, and span 0.27 eV, or 14% of r²SCAN+rVV10's value. RPBE, without dispersion, has the same sign as r²SCAN+rVV10.", "zero_point_term_to_add_eV": {"r²SCAN+rVV10": -0.24}}, {"quantity": "reaction energy before anything leaves", "definition": "The energy of the path's end less that of the surface before the step.", "eV": {"r²SCAN+rVV10": 1.76, "HSE06-D3(BJ)": 1.82, "rev-vdW-DF2": 1.63, "RPBE": 1.62, "ωB97M-V": 1.83}, "agreement": "The slab's 4 methods with dispersion agree on the sign, and span 0.20 eV, or 11% of r²SCAN+rVV10's value. RPBE, without dispersion, has the same sign as r²SCAN+rVV10.", "zero_point_term_to_add_eV": {"r²SCAN+rVV10": -0.14}}, {"quantity": "desorption energy of what leaves", "definition": "The energy of the products apart less that of the path's end. It includes the surface's relaxation afterwards, and no barrier to it was searched for.", "eV": {"r²SCAN+rVV10": 0.18, "HSE06-D3(BJ)": 0.2, "rev-vdW-DF2": 0.12, "RPBE": -0.05, "ωB97M-V": 0.19}, "agreement": "The slab's 4 methods with dispersion agree on the sign, and span 0.08 eV, or 44% of r²SCAN+rVV10's value. RPBE, without dispersion, has the opposite sign to r²SCAN+rVV10.", "zero_point_term_to_add_eV": {"r²SCAN+rVV10": -0.1}}], "rate_constants": {"about": "log₁₀ of rates in s⁻¹ over one saddle at one site, by harmonic transition-state theory. Each takes its method's energies, and r²SCAN+rVV10's quantum vibrations of the atoms that the zero-point terms cover, with those under 50 cm⁻¹ raised to that. The spread is that of the methods with dispersion. It isn't the whole error, since tunnelling, other paths, anharmonic motion and the other atoms' entropy are left out. None is given where a barrier is too low for the theory, or from a molecule that the method binds by under 3kT. They haven't been checked against measurements, and aren't rates of growth or etching.", "tables": [{"of": "From the surface before the step over the saddle.", "rates": [{"celsius": 700, "log10_per_second": {"r²SCAN+rVV10": 1.2, "HSE06-D3(BJ)": 0.9, "rev-vdW-DF2": 1.6, "RPBE": 1.5, "ωB97M-V": 0.1}, "spread_in_decades": 1.5}, {"celsius": 900, "log10_per_second": {"r²SCAN+rVV10": 3.3, "HSE06-D3(BJ)": 3.1, "rev-vdW-DF2": 3.6, "RPBE": 3.6, "ωB97M-V": 2.4}, "spread_in_decades": 1.2}, {"celsius": 1100, "log10_per_second": {"r²SCAN+rVV10": 4.8, "HSE06-D3(BJ)": 4.6, "rev-vdW-DF2": 5.1, "RPBE": 5.0, "ωB97M-V": 4.0}, "spread_in_decades": 1.1}]}]}, "states": {"about": "All of these are r²SCAN+rVV10's, unless a key names another method. An atom's number is its place in the cell, and a bonded neighbour is any atom within about 1.3 times the sum of the covalent radii, which at a saddle can be a mere contact. Energies count from the surface before the step, with any arriving gas far away. An imaginary wavenumber is from DFT's curvature along a direction that the optimiser's model gave, so its size is a lower limit. Stiff vibrations are the harmonic ones above 1300 cm⁻¹, of the atoms around the reacting bonds alone. Atoms' moments are Hirshfeld's. A slab's gap and edges are those of the whole thin slab at its k-points, surface states and underside included, so they aren't the material's own. Those points omit Γ, so they can overstate even the slab's gap, and serve only to compare states. Where a molecule has no bound empty level, its LUMO is a state of its box. The dipole is the whole cell's, and is positive where its positive end is on top.", "in_order": [{"state": "the surface before the step", "is": "a minimum", "energy_eV": 0.0, "lengths_Å": {"H113–H114": 2.81, "Ga2–H113": 1.54, "N6–H114": 1.02}, "stiff_vibrations_per_cm": [2006, 3454], "bonded_neighbours_Å": {"Ga2": "H113 1.54, N6 1.98, N23 1.98, N22 2.01", "N6": "H114 1.02, Ga26 1.93, Ga27 1.94, Ga2 1.98", "H113": "Ga2 1.54", "H114": "N6 1.02"}, "bader_charges_e": {"Ga2": 1.51, "N6": -1.48, "H113": -0.37, "H114": 0.36}, "moments_muB": {"cell": 1.0, "Si1": 0.59}, "gap_eV": {"r²SCAN+rVV10": 1.34, "HSE06-D3(BJ)": 1.96}, "band_edges_from_the_vacuum_eV": {"r²SCAN+rVV10": {"highest_filled": -4.62, "lowest_empty": -3.28}, "HSE06-D3(BJ)": {"highest_filled": -4.86, "lowest_empty": -2.9}}, "dipole_e_Å": 0.1}, {"state": "the path's start", "is": "a minimum", "energy_eV": 0.0, "lengths_Å": {"H113–H114": 2.81, "Ga2–H113": 1.54, "N6–H114": 1.02}}, {"state": "the saddle", "is": "a saddle", "energy_eV": 2.47, "lengths_Å": {"H113–H114": 0.94, "Ga2–H113": 1.86, "N6–H114": 1.55}, "angles_deg": {"Ga2–H113–H114": 72, "N6–H114–H113": 147}, "imaginary_wavenumber_per_cm": 1197, "stiff_vibrations_per_cm": [1611, 1984], "bonded_neighbours_Å": {"Ga2": "H114 1.80, H113 1.86, N6 1.90, N23 1.91, N22 1.93", "N6": "Ga26 1.88, Ga27 1.89, Ga2 1.90", "H113": "H114 0.94, Ga2 1.86", "H114": "H113 0.94, Ga2 1.80"}, "bader_charges_e": {"Ga2": 1.63, "N6": -1.6, "H113": -0.32, "H114": 0.27}, "moments_muB": {"cell": 1.0, "Si1": 0.58}, "gap_eV": {"r²SCAN+rVV10": 1.37, "HSE06-D3(BJ)": 2.0}, "dipole_e_Å": 0.09}, {"state": "the path's end", "is": "a minimum", "energy_eV": 1.76, "lengths_Å": {"H113–H114": 0.76, "Ga2–H113": 2.36, "N6–H114": 3.23}, "stiff_vibrations_per_cm": [4141], "bonded_neighbours_Å": {"Ga2": "N6 1.82, N23 1.91, N22 1.94", "N6": "Ga2 1.82, Ga26 1.88, Ga27 1.88", "H113": "H114 0.76", "H114": "H113 0.76"}, "bader_charges_e": {"Ga2": 1.59, "N6": -1.6, "H113": 0.06, "H114": -0.04}, "moments_muB": {"cell": 1.0, "Si1": 0.58}, "gap_eV": {"r²SCAN+rVV10": 1.38, "HSE06-D3(BJ)": 2.01}, "dipole_e_Å": 0.16}, {"state": "the surface after the step", "is": "a minimum", "bonded_neighbours_Å": {"Ga2": "N6 1.81, N23 1.91, N22 1.93", "N6": "Ga2 1.81, Ga26 1.88, Ga27 1.89"}, "bader_charges_e": {"Ga2": 1.55, "N6": -1.59}, "moments_muB": {"cell": 1.0, "Si1": 0.58}, "gap_eV": {"r²SCAN+rVV10": 1.33, "HSE06-D3(BJ)": 1.95}, "band_edges_from_the_vacuum_eV": {"r²SCAN+rVV10": {"highest_filled": -4.72, "lowest_empty": -3.4}, "HSE06-D3(BJ)": {"highest_filled": -4.95, "lowest_empty": -3.0}}, "dipole_e_Å": 0.07}, {"state": "the leaving gas", "is": "a molecule of H₂", "lengths_Å": {"H113–H114": 0.74}, "stiff_vibrations_per_cm": [4430], "bonded_neighbours_Å": {"H113": "H114 0.74", "H114": "H113 0.74"}, "bader_charges_e": {"H113": 0.0, "H114": 0.0}, "homo_lumo_gap_eV": {"r²SCAN+rVV10": 10.91, "HSE06-D3(BJ)": 11.48}}]}, "structures": {"about": "Positions in Å of the reacting groups and the atoms that hold them, with the vacuum along +z. The slab is periodic in its plane, so two bonded atoms may be printed a cell apart. The minima and saddles are r²SCAN+rVV10's.", "the path's start": "Ga2 4.73 2.51 14.04; N6 4.76 4.48 13.86; N22 3.08 1.97 13.02; N23 6.31 1.93 13.00; Ga26 3.14 5.08 12.99; Ga27 6.39 5.12 13.02; H113 4.74 2.08 15.52; H114 4.75 4.81 14.82", "the saddle": "Ga2 4.73 2.61 13.72; N6 4.76 4.50 13.87; N22 3.06 1.94 13.02; N23 6.34 1.89 13.00; Ga26 3.18 5.09 13.04; Ga27 6.35 5.13 13.08; H113 4.72 2.80 15.57; H114 4.73 3.66 15.18", "the path's end": "Ga2 4.73 2.69 13.68; N6 4.75 4.50 13.89; N22 3.07 1.94 13.02; N23 6.33 1.90 13.00; Ga26 3.18 5.08 13.05; Ga27 6.34 5.12 13.09; H113 4.72 1.23 15.54; H114 4.69 1.92 15.85"}, "run_times": ["relaxations with the learned potential PET-MAD and D3(BJ) (114 atoms): 31 s on 8 vCPUs (AMD EPYC).", "search for the step's paths with the learned potential PET-MAD and D3(BJ) (114 atoms): 1,283 s on 16 vCPUs (AMD EPYC).", "r²SCAN+rVV10 relaxation in our DFT code, with the learned potential PET-MAD choosing the steps, 3 runs (112 to 114 atoms): 232 to 2,367 s each on 16 vCPUs (AMD EPYC, Intel Xeon).", "r²SCAN+rVV10 single point in our DFT code, with a search for lower electronic states, 6 runs (112 to 114 atoms): 159 to 589 s each on 16 vCPUs (AMD EPYC, AMD EPYC 9755, Intel Xeon).", "r²SCAN+rVV10 search for saddles and their ends in our DFT code, with the learned potential PET-MAD choosing the steps (114 atoms): 3,452 s on 16 vCPUs (Intel Xeon).", "r²SCAN+rVV10 relaxation of a molecule in our DFT code, with the learned potential PET-MAD choosing the steps (2 atoms): 36 s on 8 vCPUs (Intel Xeon).", "r²SCAN+rVV10 single point of a molecule in our DFT code, with a search for lower electronic states (2 atoms): 35 s on 8 vCPUs (AMD EPYC 9755).", "rev-vdW-DF2 single point of a molecule in our DFT code, with a search for lower electronic states (2 atoms): 13 s on 8 vCPUs (AMD EPYC).", "RPBE single point of a molecule in our DFT code, with a search for lower electronic states (2 atoms): 8 s on 8 vCPUs (Intel Xeon).", "HSE06-D3(BJ) single point of a molecule in our DFT code, with a search for lower electronic states (2 atoms): 13 s on 8 vCPUs (AMD EPYC).", "ωB97M-V single point of a molecule in our DFT code, with a search for lower electronic states (2 atoms): 36 s on 8 vCPUs (AMD EPYC).", "rev-vdW-DF2 single point in our DFT code, with a search for lower electronic states (114 atoms): 203 s on 16 vCPUs (Intel Xeon).", "RPBE single point in our DFT code, with a search for lower electronic states (114 atoms): 159 s on 16 vCPUs (Intel Xeon).", "HSE06-D3(BJ) single point in our DFT code, with a search for lower electronic states (114 atoms): 23 s on one H100.", "ωB97M-V single point in our DFT code, with a search for lower electronic states (114 atoms): 58 s on one H100.", "rev-vdW-DF2 single points on 3 structures in our DFT code, with a search for lower electronic states (114 atoms): 655 s on 16 vCPUs (Intel Xeon).", "RPBE single points on 3 structures in our DFT code, with a search for lower electronic states (114 atoms): 829 s on 16 vCPUs (Intel Xeon Platinum 8488C).", "HSE06-D3(BJ) single points on 3 structures in our DFT code, with a search for lower electronic states (114 atoms): 70 s on one H100.", "ωB97M-V single points on 3 structures in our DFT code, with a search for lower electronic states (114 atoms): 170 s on one H100.", "r²SCAN+rVV10 force constants by finite differences in our DFT code, 4 runs (112 to 114 atoms): 954 to 1,909 s each on 16 vCPUs (AMD EPYC).", "r²SCAN+rVV10 force constants by finite differences in our DFT code (2 atoms): 31 s on 8 vCPUs (Intel Xeon)."]}